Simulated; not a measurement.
{"formula": "CsHoCdTe3", "space_group": "Cmcm", "property": "point defect", "of": {"defect": "Cs on Cd's site"}, "method": {"name": "HSE06 supercell at one k-point, with the atoms held where r²SCAN+rVV10 left them after a search in PBEsol, and corrected for its size", "program": "VASP 6.6.1, with our DFT code for the band gap and the permittivities, and pydefect 0.10.1 for the correction"}, "notes": ["Charges from +1 to −1 were calculated, in a supercell of 48 atoms whose images lie 10.7 Å apart. There, at one mean-value k-point, away from Γ, VASP relaxed nine defect structures with PBEsol, and then, with r²SCAN+rVV10, the best at each charge that the defect held. A relaxation stops, often at its first step in the second functional, once it is predicted to gain under 4 meV more in the first or 8 meV in the second, and that gain is counted. One that runs out of steps may have up to 50 meV left. The size correction (after Kumagai and Oba) uses a static permittivity of 7.3 to 14.3 by axis.", "The remaining notes are on the crystal's structure and ground state.", "Ho is calculated as trivalent, with its 4f electrons held in the core, so their moment and levels are left out. Its PAW file is pslibrary's, regenerated with an added f projector that was set by agreement with VASP.", "The gap in r²SCAN+rVV10 is typically 20 to 30% too narrow, by our tests.", "With spin–orbit coupling a gap in r²SCAN+rVV10 is usually too narrow, so it needn't be nearer the real one than the gap without.", "The ground state's values with spin–orbit coupling are our DFT code's without it, plus the changes that VASP finds in r²SCAN, since our DFT code can't add it with our PAW files that hold 4f electrons in the core."], "caution": "Some of these results are doubtful; see the notes after them.", "structure": {"cell": {"a": 4.476, "b": 16.729, "c": 11.731}, "sites": [["Cs", "4c", 0, 0.2512, 0.25], ["Ho", "4a", 0, 0, 0], ["Cd", "4c", 0, 0.5414, 0.25], ["Te", "4c", 0, 0.936, 0.25], ["Te", "8f", 0, 0.3758, 0.5442]], "relaxed_in": "r²SCAN+rVV10", "starting_structure": "a measured one from the Crystallography Open Database"}, "values": {"host_band_gap_eV": 2.19, "stable_charges": null, "transition_levels": [{"charges": "+1/0", "above_valence_band_eV": 0.54, "below_conduction_band_eV": 1.65}, {"charges": "0/-1", "above_valence_band_eV": null, "below_conduction_band_eV": null}]}, "ground_state": {"method": "r²SCAN+rVV10", "program": "our DFT code", "energy_above_hull_meV_per_atom": 0, "magnetic_order_without_4f_moments": "none"}, "notes_on_the_results": {"notes": ["VASP then ran HSE06 on four of the defect's structures and on the perfect cell, with the atoms held. Those are the states that were stable in r²SCAN or might become so, and the hybrid hasn't tested any other charge. The valence-band top is the perfect cell's highest level, moved by r²SCAN's step from its k-point to the true top, and the gap of 2.2 eV is HSE06's by our DFT code. These values leave out spin–orbit coupling, which narrows the ground state's gap by 0.25 eV. The 4f electrons of Ho are held in the core, so any band edge, level or trapping that they would bring is left out.", "The study in r²SCAN has these doubts. At a charge of −1 the search missed a lower structure, that of the next charge, so its energy and levels aren't settled. That charge may be the lowest in mid-gap, so the energy there isn't settled. The hybrid ran only on its structures, so a level beside a charge of −1 isn't settled here either.", "As the Fermi level rises through the gap, the defect's charge seems to go from +1 to 0, then −1. (+1/0) lies 0.54 eV above the valence-band top and 1.65 eV below the conduction-band bottom. (0/−1) isn't settled, and came out 0.97 eV above the valence-band top and 1.22 eV below the conduction-band bottom.", "Counting from the valence-band top, the study from r²SCAN+rVV10's energies, in the same gap, has (+1/0) at 0.41 eV; (0/−1) at 1.03 eV. Not all of that study's levels are settled.", "At a charge of −1, it has 3 Te at 3.28 to 3.45 Å, 2 Cs at 3.38 to 3.86 Å, 1 Cd at 3.76 Å and 2 Ho at 3.78 to 3.82 Å, where Cd had 4 Te at 2.78 to 2.85 Å and 2 Ho at 3.75 Å (of which 1 Te is now 4.02 Å away), and lies 1.7 Å off the site, and one Cs atom has moved 0.9 Å away from the defect's site. At a charge of 0, with one unpaired electron and 80% of the atoms' spin on three Te, it has 5 Te at 3.37 to 3.95 Å, 2 Cs at 3.44 to 3.79 Å, 1 Cd at 3.90 Å and 1 Ho at 4.07 Å, where Cd had 4 Te at 2.78 to 2.85 Å and 1 Ho at 3.75 Å, and lies 2.3 Å off the site, and one Cs atom has moved 1.6 Å towards the defect's site. At a charge of +1, it has 5 Te at 3.47 to 4.10 Å, 2 Cs at 3.49 to 3.70 Å, 1 Cd at 4.05 Å and 1 Ho at 4.12 Å, where Cd had 4 Te at 2.78 to 2.85 Å and 1 Ho at 3.75 Å, and lies 2.0 Å off the site, and one Cs atom has moved 1.3 Å away from the defect's site, and two Te have formed a bond of 3.12 Å.", "At a charge of 0 and +1 it has moved so far that it is really an interstitial beside a vacancy. This Cs has no valence electron left to give once the defect's charge is −1, so at +1 the further holes are on the host's atoms. Only the nearest neighbours are listed, so longer bonds may be left out.", "The remaining notes are on the crystal's structure and ground state.", "The ground state's band edges weren't searched for again with spin–orbit coupling, so its gap with that may be too wide."], "on_the_method": {"known_error": "This sort of defect wasn't checked systematically, but donors' levels deeper than 0.1 eV were 0.3 eV from measured ones on average, and anion vacancies' 0.5 eV."}}, "run_times": {"this_property": ["Our DFT code, r²SCAN single point, 2 runs (12 atoms): 14 s (24 k-points) and 29 s (120 k-points) on 4 vCPUs (Intel Xeon).", "Our DFT code, r²SCAN single point with band energies (12 atoms, 24 k-points, bands at 48 k-points): 6 s on 16 vCPUs (AMD EPYC).", "Our DFT code, r²SCAN single point with band energies, 2 runs (12 atoms): 20 s (24 k-points, bands at 8 k-points) and 31 s (81 k-points, bands at 4 k-points) on 4 vCPUs (Intel Xeon).", "Our DFT code, HSE06 single point with band energies (12 atoms, 24 k-points, bands at 1 k-point): 2.5 min on 16 vCPUs (AMD EPYC).", "Our DFT code, r²SCAN DFPT Γ-point phonons, permittivity and Born charges with their ground state (12 atoms, 48 k-points, 256-point k-mesh for the field's response in a reduced basis): 9.7 min on 16 vCPUs (AMD EPYC).", "pydefect, finite-size charge corrections, 18 runs: 1 to 5 s each on 4 vCPUs, summing to 44 s.", "Its runs, timed or not, include those on the perfect crystal, and the semilocal search for the defect's structures."]}}